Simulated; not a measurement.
{"formula": "RbNaMgO2", "space_group": "C2/c", "property": "Bader charges", "method": {"name": "r²SCAN, with Bader's analysis of the density", "program": "our DFT code", "known_error": "In our tests on over 100 crystals, our DFT code's and VASP's mean charges of an element differed by 0.01 e in the median, and by about 0.3 e at most, in perchlorates, where our DFT code's match a calculation with all the electrons."}, "notes": ["A Bader charge is not an oxidation state: in a salt it's usually smaller, and in an alloy it also counts how the atoms share the space.", "Our own script averages the atoms' charges, and gives any maximum of the density on a bond between two like atoms of a non-metal or metalloid to those atoms.", "The remaining notes are on the crystal's structure and ground state.", "The gap in r²SCAN is typically 20 to 30% too narrow, by our tests."], "structure": {"cell": {"a": 6.739, "b": 10.09, "c": 5.498, "beta": 122.23}, "sites": [["Rb", "4e", 0, 0.1261, 0.25], ["Na", "4e", 0, 0.7697, 0.25], ["Mg", "4e", 0, 0.4937, 0.25], ["O", "8f", 0.1715, 0.3947, 0.1069]], "relaxed_in": "r²SCAN", "starting_structure": "a calculated one, made by putting other elements into a structure from the Materials Project or the Crystallography Open Database and relaxing it with the learned potential PET-OMat"}, "values": {"mean_charges_e": {"Rb": 0.79, "Na": 0.84, "Mg": 1.7, "O": -1.67}, "mean_basin_volumes_Å3": {"Rb": 25.2, "Na": 8.2, "Mg": 5.2, "O": 20.2}}, "ground_state": {"method": "r²SCAN", "program": "our DFT code", "energy_above_hull_meV_per_atom": 0, "magnetic_order": "none"}, "run_times": {"this_property": ["Our DFT code, r²SCAN single point with Bader charges (10 atoms, 252 k-points): 20 s on 4 vCPUs (Intel Xeon)."]}}